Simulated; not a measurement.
{"formula": "Nb4CoAs", "space_group": "P4/mcc", "property": "electric field gradients and quadrupole couplings", "method": {"name": "r²SCAN", "program": "dft", "known_error": "In our tests on 74 crystals, 83 quadrupole couplings of various elements lay typically 10% from the measured ones, and within 25% four times in five, though small ones can be far off."}, "notes": ["The gradients are for atoms at rest. Vzz is the tensor's principal value of largest size. A coupling is the size of eQVzz/h, for the isotope's tabulated quadrupole moment Q (Stone, IAEA, INDC(NDS)-0833, 2021).", "The remaining notes are on the crystal's structure and ground state.", "r²SCAN puts the magnetic metals Cr, Fe and Co too low in energy beside many of their compounds, so one that has been made can seem unstable, most of all where that element is among its competing phases."], "caution": "Some of these results are doubtful; see the notes after them.", "structure": {"cell": {"a": 6.208, "c": 5.079}, "sites": [["Nb", "8m", 0.1478, 0.329, 0], ["Co", "2a", 0, 0, 0.25], ["As", "2c", 0.5, 0.5, 0.25]], "relaxed_in": "r²SCAN", "starting_structure": "a calculated one from the Alexandria database"}, "values": {"sites": {"Nb": {"Vzz_1e21_V_per_m2": 4.46, "asymmetry": 0.83, "isotope": "93Nb", "quadrupole_coupling_size_MHz": 34.5, "highest_NQR_line_MHz": 5.42}, "Co": {"Vzz_1e21_V_per_m2": 5.02, "asymmetry": 0.0, "isotope": "59Co", "quadrupole_coupling_size_MHz": 51.0, "highest_NQR_line_MHz": 10.9}, "As": {"Vzz_1e21_V_per_m2": 17.4, "asymmetry": 0.0, "Vzz_axis": "along c (towards a neighbouring As)", "isotope": "75As", "quadrupole_coupling_size_MHz": 131, "highest_NQR_line_MHz": 65.3}}}, "ground_state": {"method": "r²SCAN", "program": "dft", "energy_above_hull_meV_per_atom": 74, "magnetic_order": "none"}, "notes_on_the_results": {"notes": ["By Löwdin's projections, As's p orbital along the axis of Vzz holds 1.01 electrons, and the two across it 1.30 each on average. These counts move charge from anions to cations, so they compare only between sites with like neighbours, and to about 0.03 electron. In our tests such counts followed large changes of a gradient, but not always those of about 10%.", "At Nb and Co, a coarser mesh of k-points may change the gradient by up to a quarter, or by 0.04 × 10²¹ V/m² where it is small.", "Where the asymmetry is near 1, Vzz's sign and axis say little."]}, "run_times": {"this_property": ["r²SCAN single point with electric field gradients (12 atoms, 900 k-points): 11 s on 16 vCPUs (AMD EPYC).", "r²SCAN single point with electric field gradients (12 atoms, 432 k-points): 21 s on 4 vCPUs (AMD EPYC).", "r²SCAN single point (12 atoms, 432 k-points): 28 s on 4 vCPUs (AMD EPYC).", "Together these used 6.2 vCPU-minutes."]}}